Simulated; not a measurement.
{"formula": "Ba2AlV2F11", "space_group": "P3_2", "property": "relaxed structure and formation energy", "method": {"name": "r²SCAN+U (U = 1 eV on V)", "program": "dft", "known_error": "On oxides and halides with a U in our tests, it missed measured formation enthalpies by 0.03 eV per atom and volumes by 1% on average. Its competing phases and elements may have used any of our builds. Put on one zero, their energies agreed within 0.13 meV per atom in nine of ten, but about one magnetic run in fifty ended in another state."}, "notes": ["The hull is built from a list of measured and predicted phases of these elements, in the same method. Most of those were relaxed by a learned potential and then loosely by DFT, which in a few left the potential's cell as it was.", "The energies of the metals with a U, and of O₂, F₂ and Cl₂, each have a shift that is fitted to measured formation enthalpies.", "In our tests on fluorides of Cr and Co, the method favoured the metal's higher valence by about 0.2 eV per metal atom, which bears on the energy above the hull.", "A label such as Ba1 counts that element's sites, in the structure's order.", "The formation energy is relative to bcc Ba, fcc Al, V's fitted energy and F₂'s fitted energy.", "In our tests on five chlorides and bromides, the gap in r²SCAN with a U was up to 1.5 eV too narrow. We have tested no fluoride, whose gap may be several eV too narrow.", "r²SCAN+U can choose the wrong magnetic order, or give one to a crystal that really has none."], "structure": {"cell": {"a": 7.365, "c": 14.222}, "sites": [["Ba", "3a", 0.0089, 0.1352, 0], ["Ba", "3a", 0.1604, 0.5201, 0.5319], ["Al", "3a", 0.4977, 0.1667, 0.1271], ["V", "3a", 0.0125, 0.6747, 0.1193], ["V", "3a", 0.4406, 0.1542, 0.6111], ["F", "3a", -0.0124, 0.6011, 0.258], ["F", "3a", 0.0236, 0.7571, 0.9795], ["F", "3a", 0.1021, 0.4226, 0.8353], ["F", "3a", 0.135, 0.0317, 0.8225], ["F", "3a", 0.1465, 0.3552, 0.309], ["F", "3a", 0.1517, 0.5061, 0.0809], ["F", "3a", 0.2959, 0.2314, 0.1358], ["F", "3a", 0.4334, 0.0722, 0.0137], ["F", "3a", 0.4143, 0.2658, 0.469], ["F", "3a", 0.548, 0.225, 0.7568], ["F", "3a", 0.5462, 0.2362, 0.2503]], "relaxed_in": "r²SCAN+U (U = 1 eV on V)", "before_relaxation": {"source": "a calculated one from the Materials Project", "space_group": "P3_2", "cell": {"a": 7.481, "c": 14.57}, "sites": [["Ba", "3a", 0.0113, 0.1406, 0], ["Ba", "3a", 0.1643, 0.5188, 0.5343], ["Al", "3a", 0.5004, 0.1782, 0.1248], ["V", "3a", 0.0215, 0.6864, 0.1151], ["V", "3a", 0.4374, 0.1433, 0.6075], ["F", "3a", 0.0072, 0.6079, 0.2516], ["F", "3a", 0.0151, 0.7559, 0.9762], ["F", "3a", 0.0901, 0.4204, 0.8324], ["F", "3a", 0.1293, 0.0302, 0.8212], ["F", "3a", 0.1549, 0.3563, 0.3087], ["F", "3a", 0.1617, 0.5193, 0.0755], ["F", "3a", 0.2992, 0.2422, 0.1381], ["F", "3a", 0.4172, 0.0843, 0.0126], ["F", "3a", 0.425, 0.2652, 0.4615], ["F", "3a", 0.5385, 0.2163, 0.7529], ["F", "3a", 0.5586, 0.249, 0.2454]]}}, "values": {"formation_energy_eV_per_atom": -3.665, "energy_above_hull_meV_per_atom": 44, "band_gap_eV": 2.73, "gap_is_direct": false, "least_direct_gap_eV": 2.91, "density_g_per_cm3": 4.57, "volume_Å3_per_atom": 13.92, "magnetic_order": "ferrimagnetic", "kind_of_order_is_decided_in_this_method": true, "net_moment_μB_per_formula_unit": 0.0, "dimensions_of_bonding": 3, "is_polar": true, "nearest_neighbours_Å": {"Al–F": 1.73, "V–F": 2.03, "Ba–F": 2.6}, "neighbours": {"Ba1": "11 F at 2.63 to 3.22 Å [1 more F at 3.39 Å]", "Ba2": "11 F (8 at 2.60 to 2.90 and 3 at 3.33 to 3.38 Å) [1 more F at 3.59 Å]", "Al": "6 F at 1.73 to 1.91 Å [AlF₆ octahedron, uneven bonds, angles 84 to 96°]", "V1 and V2": "6 F at 2.03 to 2.23 Å [VF₆ octahedron, angles 68 to 114°]", "F1": "2 V at 2.03 Å (111° apart) and 1 Ba at 2.74 Å", "F2": "2 V at 2.06 and 2.07 Å (99° apart) and 2 Ba at 2.76 and 2.86 Å", "F3": "1 Al at 1.84 Å, 1 V at 2.15 Å (Al–F–V 129°) and 2 Ba at 2.72 and 3.00 Å", "F4": "1 V at 2.04 Å and 3 Ba (1 at 2.73, 1 at 2.81 and 1 at 2.92 Å)", "F5": "1 V at 2.06 Å and 3 Ba (1 at 2.63, 1 at 2.78 and 1 at 3.38 Å)", "F6": "1 V at 2.04 Å and 2 Ba at 2.65 and 2.69 Å", "F7": "1 Al at 1.78 Å and 3 Ba (1 at 2.68, 1 at 2.76 and 1 at 3.22 Å)", "F8": "1 Al at 1.73 Å and 1 Ba at 2.60 Å", "F9 and F11": "1 Al at 1.81 to 1.82 Å, 1 V at 2.08 to 2.23 Å (Al–F–V 100 to 106°) and 1 Ba at 2.83 to 2.94 Å", "F10": "1 Al at 1.91 Å, 2 V at 2.19 and 2.22 Å and 1 Ba at 2.90 Å"}, "shortest_distances_of_other_pairs_Å": {"Al–V": 3.11, "V–V": 3.14, "Ba–V": 3.67, "Ba–Al": 3.7}, "lowest_mixture_of_other_formulas": [{"formula": "Ba3Al2F12", "space_group": "Pnnm", "share_of_atoms": 0.531, "formation_energy_eV_per_atom": -4.122, "structure_is_from": "the Materials Project"}, {"formula": "VF2", "space_group": "P4_2/mnm", "share_of_atoms": 0.234, "formation_energy_eV_per_atom": -2.998, "structure_is_from": "the Materials Project"}, {"formula": "Ba2V3F10", "space_group": "C2/m", "share_of_atoms": 0.234, "formation_energy_eV_per_atom": -3.486, "structure_is_from": "Alexandria"}], "energy_above_that_mixture_meV_per_atom": 44}, "notes_on_the_results": {"notes": ["DFT reaches this structure both by itself and after a learned potential has taken the relaxation's first steps. No distortion of lower symmetry was looked for, except any that an order of spins or orbitals brings, so the crystal may be unstable against one.", "Through its 11 F, Ba1 shares faces with 2 Ba, 1 Al and 1 V, edges with 4 Ba and 2 V, and corners with 1 Ba, 2 Al and 4 V. Through its 11 F, Ba2 shares faces with 2 Ba and 1 Al, edges with 2 Ba, 1 Al and 4 V, and corners with 3 Ba, 1 Al and 3 V. Through its 6 F, Al shares faces with 2 Ba, edges with 1 Ba and 1 V, and corners with 3 Ba and 3 V. Through its 6 F, V1 shares a face with 1 Ba, edges with 3 Ba and 1 V, and corners with 2 Ba, 2 Al and 1 V (V–F–V 111°). Through its 6 F, V2 shares edges with 3 Ba, 1 Al and 1 V, and corners with 5 Ba, 1 Al and 1 V (V–F–V 111°).", "No other structure of this formula was found to lie lower.", "Its opposed V moments are equal, as in an antiferromagnet, and it counts as ferrimagnetic only because no symmetry relates their sites.", "Occupations of the d shells' natural orbitals, out of 1 for each spin, with U = 1 eV on V: V1, majority 1.00, 0.99 × 2, 0.13, 0.09 and minority 0.11, 0.08, 0.04 × 2, 0.03; V2, majority 1.00, 0.99 × 2, 0.12, 0.09 and minority 0.11, 0.08, 0.04 × 2, 0.03.", "The band gap runs from the top of the valence bands at Γ in the spin of the positive moments to the bottom of the conduction bands at Γ in the other. The least direct gap within one spin lies at Γ."]}, "run_times": {"relaxation_and_ground_state": ["The learned potential PET-OMat, first guess at the structure, which DFT may not use (48 atoms): 13 s on 4 vCPUs (AMD EPYC).", "r²SCAN+U single point, 18 runs: from 25 s (48 atoms, 9 k-points, light settings) to 4.1 min (48 atoms, 75 k-points, spin-polarised) on 4 vCPUs, summing to 23 min.", "r²SCAN+U single point, 8 runs (spin-polarised): from 7 s (48 atoms, 9 k-points, light settings) to 6.3 min (96 atoms, 36 k-points) on 16 vCPUs, summing to 9.4 min.", "r²SCAN+U single point, 3 runs (spin-polarised): from 5 s (96 atoms, 6 k-points, light settings) to 5 s (48 atoms, 72 k-points) on one H100 GPU, summing to 15 s.", "r²SCAN+U relaxation, 2 runs (spin-polarised): 62 s (48 atoms, 18 k-points, 7 steps) and 2.3 min (96 atoms, 8 k-points, 6 steps) on 16 vCPUs.", "r²SCAN+U relaxation, 2 runs (48 atoms, spin-polarised): 81 s (9 k-points, 5 steps) and 2.1 min (18 k-points, 6 steps) on 4 vCPUs (AMD EPYC).", "r²SCAN+U single point with band energies, 2 runs (48 atoms, 72 k-points, spin-polarised): 61 s (bands at 3 k-points) and 75 s (bands at 21 k-points) on 16 vCPUs (AMD EPYC).", "Together these used 5.8 vCPU-hours and 15 s of an H100."]}}